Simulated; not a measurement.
{"formula": "Ni3Ir", "space_group": "I4/mmm", "property": "orbital make-up of the electronic states", "method": {"name": "r²SCAN, with Löwdin's projections of the states", "program": "our DFT code", "known_error": "In our tests on 61 crystals, our DFT code and VASP agreed within 0.05 eV on a centre and 1 point on a share nine times in ten, but another choice of orbitals often changes a share by 10 to 60% of itself, and typically moves a centre by 0.1 eV, or by 0.3 for an early metal's d and 0.7 for a metal's p."}, "notes": ["Our DFT code projects the states on free atoms' orbitals, made orthogonal by Löwdin's method, and our own script averages over energy, so counts and shares are approximate.", "A shell's centre is the mean energy of the middle 80% of its filled states, over all its element's atoms, and its marks are the means around their 10% and 90% points. Its count includes its share of the bonds, so a formally empty shell has one too.", "Energies are from the Fermi level, and states are counted down to −12 eV. A shell may have gaps between its marks, so its centre is a mean and needn't be a level. Weight in a distant band can pull a mark far out, and the centre too.", "Densities of states are of both spins, and are converged to about 5%, except beside narrow peaks and in dips. Those at the Fermi level are averaged over about 0.1 eV, so beside a steep edge they take in its tail.", "The rest of the states lies in shells that aren't named, such as most elements' outer s, or in no orbital, as between the atoms. Most metals' empty p shells aren't projected on, so their neighbours' counts and shares take in part of that weight.", "These states are calculated without spin–orbit coupling, which would split Ir 5d.", "The remaining notes are on the crystal's structure and ground state.", "The magnetic orders were compared without spin–orbit coupling, which is strong on Ir, and can change which is lowest.", "r²SCAN can give a metal moments that are too large, or that the real one lacks, and can choose the wrong order."], "structure": {"cell": {"a": 3.579, "c": 7.241}, "sites": [["Ni", "2a", 0, 0, 0], ["Ni", "4d", 0, 0.5, 0.25], ["Ir", "2b", 0, 0, 0.5]], "relaxed_in": "r²SCAN", "starting_structure": "a calculated one from the Alexandria database"}, "values": {"filled_shells": {"Ni 3d": {"electrons_per_atom": 8.8, "centre_eV": -2.28, "lower_mark_eV": -4.5, "upper_mark_eV": -0.6}, "Ir 5d": {"electrons_per_atom": 8.1, "centre_eV": -3.45, "lower_mark_eV": -5.6, "upper_mark_eV": -0.6}}, "states_at_the_fermi_level_per_eV_per_atom": 1.12, "mean_states_per_eV_per_atom_in_ranges_from_the_fermi_level": {"−1.5 to 0 eV": 1.69, "−0.3 to 0 eV": 1.26, "0 to 0.3 eV": 0.9, "0 to 1.5 eV": 0.75}, "shares_at_the_fermi_level_percent": {"Ni 3d": 74, "Ir 5d": 19, "the rest": 7}, "states_at_the_fermi_level_per_eV_per_atom_of_its_element": {"Ni 3d": 1.1, "Ir 5d": 0.86}}, "ground_state": {"method": "r²SCAN", "program": "our DFT code", "energy_above_hull_meV_per_atom": 24, "magnetic_order": "ferromagnetic"}, "notes_on_the_results": {"notes": ["Within 1.5 eV of the Fermi level the density of states, per eV and atom and averaged over about 0.1 eV, is highest (2.34) at the lower end of that range. Within 1.5 eV of the Fermi level it is lowest (0.33) at the upper end of that range.", "The remaining notes are on the crystal's structure and ground state.", "Another structure of this formula, one from Alexandria in space group Pnma, lies 9 meV per atom below the crystal."]}, "run_times": {"this_property": ["Our DFT code, r²SCAN single point with density of states (4 atoms, 11×11×11 k-mesh, 20×20×20 k-mesh for the density of states, spin-polarised): 25 s on 16 vCPUs (AMD EPYC)."]}}